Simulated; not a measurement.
{"formula": "Au3SnSb2", "space_group": "I4/mmm", "property": "Mössbauer parameters", "of": {"nucleus": "119Sn"}, "method": {"name": "r²SCAN", "program": "dft", "known_error": "In our tests its isomer shifts missed 27 measured ones by 0.12 mm/s on average, and its splittings were typically a quarter off, and too large for tin(II)."}, "notes": ["The parameters are for atoms at rest. Velocities are for the γ ray of 23.87 keV. The splitting has the sign of eQVzz, for the excited level's tabulated quadrupole moment Q of −132 mb (Stone, IAEA, INDC(NDS)-0833, 2021).", "The isomer shift is against CaSnO₃ or SnO₂, from the density at the nucleus by a straight line that is fitted to the measured shifts of 27 sites. How well it ranks similar crystals hasn't been tested.", "Spin–orbit coupling is left out, which can move the gradients at and beside Au, Sn and Sb. In our tests it moved some heavy elements' by next to nothing, and Bi's in Bi₂Se₃ by over half."], "values": {"sites": {"Sn": {"isomer_shift_mm_per_s": 2.59, "quadrupole_splitting_mm_per_s": -0.8, "Vzz_1e21_V_per_m2": 9.68, "asymmetry": 0, "Vzz_axis": "along c (towards a neighbouring Au)"}}}, "structure": {"cell": {"a": 4.01, "c": 17.399}, "sites": [["Au", "2a", 0, 0, 0], ["Au", "4e", 0, 0, 0.3307], ["Sn", "2b", 0, 0, 0.5], ["Sb", "4e", 0, 0, 0.1577]], "relaxed_in": "r²SCAN", "starting_structure": "a calculated one from the Alexandria database"}, "ground_state": {"method": "r²SCAN", "program": "dft", "energy_above_hull_meV_per_atom": 18, "magnetic_order": "none"}, "notes_on_the_results": {"notes": ["By Löwdin's projections, Sn's valence shell holds 1.78 s and 2.47 p electrons, of which the p orbital along the axis of Vzz holds 0.76 electrons, and the two across it 0.86 each on average. These counts move charge from anions to cations, so they compare only between sites with like neighbours, and to about 0.03 electron. In our tests an imbalance of under 0.2 electron followed the gradient poorly. In a few test crystals an s electron was worth about +3.6 mm/s of shift, and a p electron −0.4."]}, "run_times": {"this_property": ["r²SCAN single point with electric field gradients (6 atoms, 3,087 k-points): 11 s on 16 vCPUs (AMD EPYC).", "r²SCAN single point with electric field gradients (6 atoms, 1,600 k-points): 22 s on 4 vCPUs (AMD EPYC).", "r²SCAN single point (6 atoms, 576 k-points): 15 s on 4 vCPUs (AMD EPYC).", "Together these used 5.4 vCPU-minutes."]}}